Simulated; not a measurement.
{"formula": "Rb2TaCl4F2", "space_group": "C2/m", "property": "magnetic ground state among collinear orders", "method": {"name": "r²SCAN+rVV10", "program": "dft", "known_error": "On insulators without a U in our tests, it told rightly whether a magnet has a net moment or is an antiferromagnet in 124 of 135, missed measured ordered moments by 0.4 μB on average, and gave an order to 9 of 22 that really have none. Its competing phases and elements may have used any of our builds. Put on one zero, their energies agreed within 0.13 meV per atom in nine of ten, but about one magnetic run in fifty ended in another state."}, "notes": ["The moments are spins alone, and a site's is that within a sphere whose radius is about 0.4 of its atom's shortest bond. That holds only a third to three quarters of a 4d or 5d ion's spin.", "The values with spin–orbit coupling rest on a further run, with no atom moved and the spins started along c. All the others leave it out.", "Without a U, the gap in r²SCAN+rVV10 of a compound with moments on an open d shell can be several times too narrow.", "The magnetic orders were compared without spin–orbit coupling, which is strong on Ta, and can change which is lowest."], "caution": "Some of these results are doubtful; see the notes after them.", "structure": {"cell": {"a": 8.958, "b": 10.061, "c": 6.73, "beta": 131.56}, "sites": [["Rb", "4g", 0, 0.2181, 0], ["Ta", "2c", 0, 0, 0.5], ["Cl", "4h", 0, 0.2432, 0.5], ["Cl", "4i", 0.2851, 0, 0.9775], ["F", "4i", 0.1674, 0, 0.4175]], "relaxed_in": "r²SCAN+rVV10", "starting_structure": "a calculated one, made by putting other elements into a structure from the Materials Project or the Crystallography Open Database and relaxing it with the learned potential PET-OMat"}, "values": {"magnetic_order": "antiferromagnetic", "kind_of_order_is_decided_in_this_method": true, "net_moment_μB_per_formula_unit": 0.0, "site_moments_μB": {"Ta": [0.33, -0.33]}, "with_spin_orbit": {"sizes_of_spin_moments_μB": {"Ta": 0.33}}, "without_it_on_the_same_k_points": {"sizes_of_spin_moments_μB": {"Ta": 0.33}}, "list_of_orders": [{"order": "the ground state's order (spins opposed in half of the Ta–Ta pairs at 6.74 Å and all at 7.12 Å)", "energy_meV_per_magnetic_atom": -5.4}, {"order": "spins opposed in half of the Ta–Ta pairs at 6.74 Å and half at 7.12 Å", "energy_meV_per_magnetic_atom": -2.7}, {"order": "parallel spins", "energy_meV_per_magnetic_atom": 0}, {"order": "spins opposed in all of the Ta–Ta pairs at 6.74 Å and none at 7.12 Å", "energy_meV_per_magnetic_atom": 0.0}]}, "ground_state": {"method": "r²SCAN+rVV10", "program": "dft", "energy_above_hull_meV_per_atom": 14}, "notes_on_the_results": {"notes": ["By their coarse meshes of k-points, the list's energies can be several meV off.", "Spins are opposed in half of the Ta–Ta pairs at 6.74 Å and in all at 7.12 Å. The spins form alternating (001) layers, 5.0 Å apart. With its spins parallel, the net moment is 1.00 μB per formula unit, which counts the spin outside the spheres too.", "This is the lowest state found from seven collinear starts. The list's distances and energies, per Ta, are from rougher runs with fewer k-points, on the structure relaxed from parallel spins. With the full k-points, and relaxed only where that promised a gain, this state lies 5.4 meV per Ta below parallel spins. Relaxing this order promised next to no gain, so its structure is the one to which the parallel start relaxed. The list leaves out the state without moments, which lies at +375."]}}